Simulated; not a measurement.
{"material": "amorphous Sb₄₀Si₂₂Se₃₈", "family": "infrared chalcogenide glasses", "design": {"base": "Se", "second": "Si", "second_percent": 22, "third": "Sb", "third_percent": 40, "fourth": null, "fourth_percent": 0}, "nominal_atomic_percent": {"Sb": 40.0, "Se": 38.0, "Si": 22.0}, "method": "One cell of this glass, which learned potentials quenched from the melt and DFT then relaxed. One cell's values scatter about the glass's. The melts were cooled under a load, which was chosen to bring six trial glasses near their measured densities. So fast a quench leaves more disorder than a real glass has, and the composition may really crystallise or unmix. The cells were relaxed in r²SCAN+rVV10 at one k-point, without spin, first by VASP and then more tightly by our DFT code, which moved this cell's atoms by up to 0.27 Å. The density, the neighbours, the spectrum and HSE06's levels are our DFT code's, of the cells as it left them. The moduli, the formation energy and any dielectric constant are VASP's, of the cells as VASP had left them. A cell counts as relaxed if no force is over 0.15 eV/Å. A learned potential proposes how the ions follow a strain or a field, and directions in which it slides are pinned. That can leave one cell's modulus a fifth too high. The moduli are Voigt's averages, an upper bound. Neighbours are counted within 0.4 Å of the sum of their covalent radii but not across four-membered rings, and their means are over the atoms. The mean bond length averages each kind of bond's median. The formation energy is from the elements' crystals and molecules, whose runs had their own cutoff and k-meshes, with no correction. The electrons' responses are plain r²SCAN's. The spectrum is our DFT code's, of independent electrons on a 2×2×2 mesh, with the empty bands raised by HSE06's shift. Tauc's line is fitted where α is 100,000 to 400,000 per cm. The index is at 1550 nm, from that spectrum alone. The index leaves out the defects' absorption, below the Tauc gap or under 0.25 eV in r²SCAN. From that cut up to the foot of the range of Tauc's fit, or to 0.2 eV above the cut if that is higher, ε₂ is capped by a curve of Tauc's form, (1 − cut/E)², which is scaled to meet the spectrum there, so that ε₂ falls to zero with no step. That shape is a choice. The cut, and the share of ε₂ that the cap keeps, are the whole glass's. A nearly gapless cell's index can be a fifth from the others'. In plain r²SCAN this cell's gap is 0.34 eV at Γ, but 0.14 eV on the spectrum's mesh, so a gap at Γ overstates its band gap.", "check_against_measurements": {"summary": "Against measurements on chalcogenide films and glasses, this method's mean error, and its root-mean-square error in a change, were: density 3% low and 4% (32 cases, and 1 with no value); Young's modulus 14% low and 20% (32 cases); index 7% high and 11% (18 cases); dielectric constant κ 4% high and 24% (8 cases, and 2 with no value); Tauc gap 22% low and 29% (27 cases). Over amorphous materials of all sorts, they were 1% high and 2% for 50 bond lengths, and 1% high and 13% for 53 coordination numbers. Between like materials the Tauc gap did no better than predicting no change. There were too few cases to judge dielectric constant κ. No formation energy or thermal conductivity was compared. The check didn't have the cap on the spectrum, or our DFT code's relaxation, spectra and levels, so the errors with those are untested.", "properties": {"density": {"bar": "met", "least_change_taken_as_resolved": "10%"}, "Young's modulus": {"bar": "missed, with an error in a change of 20%, against a bar of 13% and 44% for predicting no change", "least_change_taken_as_resolved": "22%"}, "refractive index": {"bar": "missed, with an error in a change of 11%, against a bar of 3.5% and 22% for predicting no change", "least_change_taken_as_resolved": "13%"}, "mean bond length": {"bar": "missed, with an error in a change of 2.7% among films, against a bar of 2% and 22% for predicting no change", "least_change_taken_as_resolved": "4%"}, "mean coordination number": {"bar": "missed, with an error in a change of 13% (15% among films), against a bar of 10% and 69% for predicting no change", "least_change_taken_as_resolved": "17%"}}, "failed": {"Tauc gap, between like materials": "an error in a change of 29%, against a bar of 9% and 24% for predicting no change"}}, "caution": "Some of these results are doubtful; see the notes after them.", "atoms_in_the_cell": {"Sb": 40, "Se": 38, "Si": 22}, "density_g_per_cm3": 4.439, "youngs_modulus_gpa": null, "mean_coordination": 2.92, "mean_bond_length_angstrom": 2.563, "formation_energy_ev_per_atom": -0.139, "refractive_index": 3.399, "tauc_gap_ev": null, "bulk_modulus_gpa": null, "shear_modulus_gpa": null, "hse06_gap_between_levels_at_gamma_ev": 0.482, "failures": ["It gave no response to a field. As VASP had left it, its ε∞ was very uneven or far too large, as a level in the gap can make it, and is left out."], "structure_from_the_learned_potential": {"cubic_cell_side_angstrom": 14.619, "positions_angstrom": {"Sb": [[14.531, 10.266, 3.019], [1.534, 11.298, 11.375], [8.016, 5.949, 12.973], [13.38, 11.785, 12.142], [1.157, 1.853, 5.892], [7.332, 8.223, 1.832], [0.664, 4.519, 2.668], [2.186, 11.909, 0.236], [14.136, 7.62, 11.581], [3.6, 5.319, 5.398], [4.165, 6.49, 14.294], [2.895, 2.97, 3.83], [6.885, 5.634, 2.904], [13.632, 6.446, 1.02], [2.156, 8.546, 12.099], [11.608, 10.585, 1.671], [4.751, 13.572, 2.521], [14.404, 5.226, 13.149], [9.717, 6.115, 6.731], [1.062, 4.726, 6.71], [7.75, 12.236, 7.969], [13.61, 5.352, 8.759], [12.189, 7.498, 7.435], [1.164, 9.23, 0.653], [5.201, 4.19, 1.059], [13.251, 9.388, 13.836], [6.423, 8.161, 13.754], [0.986, 8.573, 5.062], [3.492, 8.153, 9.523], [12.978, 7.473, 4.66], [4.993, 11.457, 0.605], [2.552, 6.949, 3.281], [8.09, 4.263, 0.68], [11.559, 5.092, 13.376], [10.239, 7.75, 1.407], [13.764, 2.167, 1.955], [11.185, 5.057, 1.781], [4.466, 9.353, 2.612], [2.473, 11.709, 3.138], [10.351, 7.657, 13.184]], "Se": [[1.357, 13.55, 5.072], [9.509, 13.232, 11.864], [1.212, 0.603, 1.679], [0.832, 0.851, 12.45], [9.472, 10.868, 0.006], [10.506, 1.035, 2.01], [12.954, 12.859, 1.099], [11.08, 1.319, 9.879], [12.272, 10.845, 9.958], [4.341, 10.39, 6.231], [9.295, 10.874, 6.37], [3.704, 2.608, 8.566], [8.894, 2.391, 12.366], [6.343, 2.731, 6.361], [1.241, 10.699, 8.829], [6.974, 8.299, 7.682], [12.343, 14.385, 4.909], [4.29, 14.02, 6.817], [2.199, 3.718, 14.538], [8.331, 3.965, 9.022], [6.807, 0.605, 9.521], [8.719, 12.777, 3.53], [2.401, 4.832, 10.942], [12.172, 0.884, 13.348], [9.393, 1.014, 6.746], [7.596, 14.256, 0.176], [9.21, 7.755, 4.728], [4.809, 10.386, 9.92], [5.514, 6.786, 10.424], [10.247, 4.293, 4.922], [11.083, 5.109, 10.614], [13.191, 11.141, 6.343], [5.572, 3.495, 11.863], [14.008, 13.898, 8.31], [12.555, 3.196, 7.698], [7.237, 1.601, 3.282], [4.024, 0.566, 13.824], [3.549, 13.872, 10.273]], "Si": [[12.388, 3.612, 5.456], [7.759, 2.05, 7.994], [5.889, 10.334, 7.94], [11.31, 14.216, 0.406], [7.471, 0.949, 5.476], [13.821, 11.618, 8.501], [13.478, 1.74, 4.524], [10.387, 0.707, 11.953], [6.44, 13.563, 6.118], [14.002, 5.155, 4.844], [13.967, 13.295, 6.073], [4.655, 0.549, 8.734], [7.838, 9.228, 5.778], [9.463, 13.06, 14.144], [5.954, 10.177, 4.589], [3.638, 2.916, 10.817], [3.008, 0.868, 11.788], [4.423, 5.47, 11.911], [9.906, 3.206, 10.474], [6.462, 12.419, 4.09], [8.486, 0.017, 2.241], [1.991, 1.527, 14.359]]}}, "structure_relaxed_by_dft": {"cubic_cell_side_angstrom": 14.699, "positions_angstrom": {"Sb": [[14.447, 10.591, 2.996], [1.572, 11.34, 11.432], [7.941, 5.833, 13.131], [13.506, 11.967, 12.184], [1.183, 1.828, 5.934], [7.453, 8.178, 1.936], [0.779, 4.486, 2.565], [2.327, 11.903, 0.319], [14.09, 7.713, 11.576], [3.769, 5.583, 5.284], [4.127, 6.466, 14.397], [3.024, 3.07, 3.918], [6.984, 5.566, 2.97], [13.702, 6.434, 0.961], [2.063, 8.568, 12.144], [11.667, 10.391, 1.319], [4.907, 13.452, 2.4], [14.39, 5.308, 13.101], [10.102, 6.308, 6.924], [1.328, 4.868, 6.647], [7.767, 12.321, 8.016], [14.049, 5.727, 8.615], [12.567, 7.783, 7.265], [1.021, 9.369, 0.714], [5.114, 4.227, 1.201], [13.372, 9.557, 13.771], [6.458, 8.065, 13.971], [1.04, 8.837, 4.87], [3.467, 8.222, 9.608], [13.245, 7.533, 4.501], [5.14, 11.281, 0.521], [2.677, 7.16, 3.125], [7.97, 4.114, 0.733], [11.577, 4.84, 13.334], [10.345, 7.528, 1.517], [13.85, 2.189, 2.023], [11.508, 4.821, 1.75], [4.478, 9.515, 2.762], [2.547, 11.784, 3.185], [10.321, 7.387, 13.368]], "Se": [[1.266, 13.828, 5.28], [9.393, 13.379, 11.824], [1.247, 0.565, 1.822], [0.837, 0.667, 12.628], [9.381, 10.93, 14.602], [10.567, 0.92, 1.957], [12.927, 12.875, 0.961], [10.978, 1.403, 9.814], [12.325, 10.939, 10.086], [4.434, 10.399, 6.318], [9.35, 10.925, 6.484], [3.6, 2.52, 8.656], [8.87, 2.464, 12.371], [6.208, 2.695, 6.356], [1.211, 10.834, 8.894], [7.056, 8.354, 7.83], [12.341, 14.648, 5.107], [4.31, 14.0, 6.885], [2.128, 3.61, 14.569], [8.221, 4.059, 9.01], [6.785, 0.655, 9.565], [8.765, 12.823, 3.563], [2.371, 4.794, 11.02], [12.148, 0.835, 13.266], [9.323, 1.105, 6.773], [7.598, 14.341, 0.16], [9.306, 7.756, 4.867], [4.819, 10.434, 10.014], [5.454, 6.831, 10.53], [10.544, 4.449, 5.125], [11.067, 5.154, 10.615], [13.266, 11.35, 6.426], [5.521, 3.47, 11.926], [13.973, 14.042, 8.535], [12.917, 3.491, 7.874], [7.304, 1.588, 3.284], [4.056, 0.488, 13.947], [3.622, 13.891, 10.397]], "Si": [[12.68, 3.782, 5.598], [7.667, 2.123, 8.008], [5.951, 10.374, 8.054], [11.293, 14.237, 0.259], [7.419, 0.949, 5.488], [13.849, 11.754, 8.614], [13.562, 1.844, 4.623], [10.32, 0.761, 11.894], [6.45, 13.598, 6.133], [14.307, 5.226, 4.804], [13.959, 13.544, 6.268], [4.638, 0.498, 8.801], [7.944, 9.237, 5.912], [9.405, 13.125, 14.099], [6.075, 10.171, 4.698], [3.573, 2.848, 10.916], [3.002, 0.788, 11.921], [4.381, 5.448, 11.993], [9.829, 3.31, 10.448], [6.52, 12.41, 4.126], [8.521, 14.661, 2.236], [2.003, 1.408, 14.538]]}}, "structure_as_vasp_had_left_it": {"cubic_cell_side_angstrom": 14.689, "positions_angstrom": {"Sb": [[14.444, 10.604, 3.084], [1.53, 11.344, 11.459], [7.955, 5.854, 13.106], [13.425, 11.84, 12.226], [1.162, 1.79, 5.962], [7.397, 8.199, 1.91], [0.835, 4.477, 2.568], [2.273, 11.895, 0.34], [14.222, 7.664, 11.549], [3.746, 5.551, 5.306], [4.114, 6.461, 14.377], [3.021, 3.014, 3.945], [6.935, 5.587, 2.973], [13.639, 6.44, 0.941], [2.155, 8.592, 12.186], [11.656, 10.398, 1.415], [4.874, 13.491, 2.42], [14.443, 5.269, 13.096], [10.09, 6.24, 6.81], [1.296, 4.838, 6.678], [7.809, 12.346, 8.001], [13.957, 5.747, 8.581], [12.496, 7.805, 7.196], [0.966, 9.344, 0.761], [5.105, 4.199, 1.181], [13.267, 9.388, 13.81], [6.431, 8.081, 13.921], [1.052, 8.783, 4.909], [3.508, 8.256, 9.624], [13.25, 7.501, 4.446], [5.102, 11.326, 0.534], [2.665, 7.123, 3.109], [7.984, 4.149, 0.745], [11.607, 4.99, 13.283], [10.307, 7.534, 1.53], [13.877, 2.177, 1.986], [11.427, 4.784, 1.688], [4.533, 9.467, 2.743], [2.556, 11.743, 3.192], [10.296, 7.514, 13.365]], "Se": [[1.27, 13.78, 5.314], [9.395, 13.343, 11.863], [1.274, 0.537, 1.808], [0.837, 0.644, 12.606], [9.378, 10.94, 0.012], [10.598, 0.928, 1.982], [12.95, 12.841, 0.941], [10.948, 1.387, 9.836], [12.283, 10.848, 10.077], [4.433, 10.433, 6.339], [9.369, 10.927, 6.455], [3.632, 2.55, 8.64], [8.875, 2.45, 12.424], [6.227, 2.74, 6.357], [1.184, 10.791, 8.922], [7.065, 8.376, 7.825], [12.337, 14.601, 5.084], [4.331, 14.037, 6.838], [2.182, 3.565, 14.537], [8.2, 4.069, 9.063], [6.79, 0.645, 9.543], [8.771, 12.842, 3.566], [2.374, 4.796, 10.988], [12.16, 0.82, 13.271], [9.352, 1.178, 6.77], [7.61, 14.366, 0.18], [9.248, 7.759, 4.827], [4.871, 10.463, 10.035], [5.483, 6.803, 10.499], [10.58, 4.511, 4.867], [11.047, 5.137, 10.622], [13.244, 11.309, 6.434], [5.513, 3.459, 11.934], [13.918, 13.995, 8.551], [12.706, 3.561, 7.795], [7.324, 1.635, 3.282], [4.069, 0.429, 13.889], [3.585, 13.882, 10.327]], "Si": [[12.658, 3.758, 5.503], [7.673, 2.15, 8.015], [5.973, 10.405, 8.059], [11.314, 14.225, 0.288], [7.447, 1.001, 5.485], [13.808, 11.702, 8.631], [13.561, 1.804, 4.588], [10.317, 0.74, 11.925], [6.481, 13.637, 6.122], [14.319, 5.192, 4.788], [13.94, 13.504, 6.282], [4.641, 0.513, 8.773], [7.931, 9.261, 5.903], [9.413, 13.125, 14.143], [6.06, 10.211, 4.709], [3.573, 2.844, 10.904], [2.995, 0.77, 11.879], [4.385, 5.445, 11.967], [9.801, 3.284, 10.487], [6.523, 12.443, 4.124], [8.537, 14.685, 2.251], [2.03, 1.365, 14.505]]}}, "notes_on_the_results": {"known_limit": "A later test found that the cells of amorphous Sb₄₀Si₂₂Se₃₈ have partly unmixed. On average, Sb is 64% of the atoms in a cell's richer half and 18% in the other, where a random mix would give about 48% and 32%. The means over the cells may therefore depend on their size, and needn't be a uniform film's.", "why_null": "Values of tauc_gap_ev that aren't known to be sound are left out. Values of youngs_modulus_gpa, bulk_modulus_gpa and shear_modulus_gpa that aren't known to be sound are left out."}, "run_times": ["melt and quench on a learned NEP in LAMMPS, and an anneal on PET-MAD-S 1.6, 6 runs (100 atoms): 661 to 1,560 s each on 4 vCPUs (AMD EPYC, Intel Xeon).", "r²SCAN+rVV10 relaxation in our DFT code, 6 runs (100 atoms): 78 to 220 s each on 8 vCPUs (AMD EPYC, Intel Xeon).", "r²SCAN optical spectrum and HSE06 levels in our DFT code, 6 runs (100 atoms): 105 to 215 s each on 16 vCPUs (AMD EPYC, Intel Xeon)."]}